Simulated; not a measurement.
{"formula": "K2MnO4", "space_group": "Pnma", "property": "Bader charges", "method": {"name": "r²SCAN+U (U = 1.7 eV on Mn), with Bader's analysis of the density", "program": "our DFT code", "known_error": "In our tests on over 100 crystals, our DFT code's and VASP's mean charges of an element differed by 0.01 e in the median, and by about 0.3 e at most, in perchlorates, where our DFT code's match a calculation with all the electrons."}, "notes": ["A Bader charge is not an oxidation state: in a salt it's usually smaller, and in an alloy it also counts how the atoms share the space.", "Our own script averages the atoms' charges, and gives any maximum of the density on a bond between two like atoms of a non-metal or metalloid to those atoms.", "The remaining notes are on the crystal's structure and ground state.", "In our tests on oxides, the gap in r²SCAN with a U missed measured ones by 0.5 eV on average, and was about as often too wide as too narrow.", "r²SCAN+U can choose the wrong magnetic order, or give one to a crystal that really has none."], "caution": "The crystal's structure or ground state is in some doubt; see the notes after the results.", "structure": {"cell": {"a": 7.628, "b": 5.812, "c": 10.321}, "sites": [["K", "4c", 0.0145, 0.25, 0.1965], ["K", "4c", 0.3377, 0.25, 0.9133], ["Mn", "4c", 0.2708, 0.25, 0.5785], ["O", "4c", 0.2038, 0.25, 0.427], ["O", "4c", 0.4848, 0.25, 0.5818], ["O", "8d", 0.1919, 0.0218, 0.6513]], "relaxed_in": "r²SCAN+U (U = 1.7 eV on Mn)", "starting_structure": "a calculated one from the Materials Project"}, "values": {"mean_charges_e": {"K": 0.88, "Mn": 1.99, "O": -0.94}, "mean_basin_volumes_Å3": {"K": 19.0, "Mn": 7.3, "O": 17.3}}, "ground_state": {"method": "r²SCAN+U", "program": "our DFT code", "energy_above_hull_meV_per_atom": 0, "magnetic_order": "ferromagnetic", "kind_of_order_is_decided_in_this_method": false}, "notes_on_the_results": {"notes": ["The remaining notes are on the crystal's structure and ground state.", "The magnetic order is undecided, since the lowest states are too close to rank with confidence.", "The gap depends on the order: in r²SCAN+U and on the same k-points, another state, with opposed spins and no net moment, has a gap that is 0.20 eV wider."]}, "run_times": {"this_property": ["Our DFT code, r²SCAN+U single point with Bader charges (28 atoms, 90 k-points, spin-polarised): 57 s on 16 vCPUs (AMD EPYC)."]}}